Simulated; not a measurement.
{"formula": "Y2MnS4", "space_group": "Cmc2_1", "property": "spontaneous polarisation and its reversal", "method": {"name": "r²SCAN, by the Berry phase along a path from a relaxed non-polar structure, at 0 K", "program": "The DFT code, with our own scripts for that structure, the path, the branch and the barrier", "known_error": "In our tests on 22 ferroelectric phases, the polarisation at 0 K was typically 28% from the one measured at finite temperature and usually too high, by half or more in all five with barriers under 5 meV per atom. At worst it was 6.6 times the measured one in SrBi₂Ta₂O₉ and 3.5 times in Sn₂P₂S₆, or 1.9 and 2.3 times other published values, which we took up only after seeing those misses. No measurement tests the barrier or the field."}, "notes": ["The polarisation is the change from the reference, a non-polar structure halfway to the reversed crystal, on the one branch that the Berry phase follows over 8 points of a path from there to the crystal, which are interpolated and not relaxed. It is the charge that this route carries, and one that moves other atoms, or turns whole molecules, can give another size or the opposite sign.", "The reference was relaxed with its symmetry held, and is given with its own axes, origin and order of sites.", "The reference is the top of the path. Another route could be easier.", "The ideal field comes from the path's steepest slope of the energy against the polarisation, with the whole crystal turning over at once. Real crystals switch at far lower fields, by moving the walls between domains, if they don't break down first.", "Of six far references that were found, DFT was given only the two that a learned potential, PET-OMat, chose after relaxing each itself. No value here is the potential's.", "References were sought only in the cell of the crystal's magnetic order. An antipolar order that needs a larger cell wasn't tried, and could lie far lower, even below the crystal.", "The remaining notes are on the crystal's structure and ground state.", "r²SCAN can choose the wrong magnetic order, or give one to a crystal that really has none."], "caution": "Some of these results are doubtful; see the notes after them.", "structure": {"cell": {"a": 3.788, "b": 12.413, "c": 12.843}, "sites": [["Y", "4a", 0, 0.1182, 0], ["Y", "4a", 0, 0.3612, 0.2033], ["Mn", "4a", 0, 0.3745, 0.8393], ["S", "4a", 0, 0.0125, 0.7906], ["S", "4a", 0, 0.2599, 0.3901], ["S", "4a", 0, 0.2909, 0.6505], ["S", "4a", 0, 0.462, 0.0171]], "relaxed_in": "r²SCAN", "starting_structure": "a calculated one from the Materials Project"}, "values": {"spontaneous_polarisation_μC_per_cm2": 14.1, "switching_barrier_upper_bound_meV_per_atom": 14.2, "polar_well_depth_upper_bound_meV_per_atom": 14.2, "ideal_switching_field_upper_bound_MV_per_cm": 13.5, "its_components_along_the_axes_μC_per_cm2": {"c": 14.1}, "quanta_between_branches_μC_per_cm2": {"c": 68.1}, "shifts_along_the_polarisation_Å": {"Y1": 0.26, "Y2": 0.12, "Mn": 0.03, "S1": 0.06, "S2": 0.03, "S3": -0.08, "S4": 0.0}, "reference_band_gap_eV": 1.59, "reference_energy_above_the_crystal_meV_per_atom": 14.2, "reference_structure": {"space_group": "P2_1/c", "cell": {"a": 3.844, "b": 12.896, "c": 6.551, "beta": 108.43}, "sites": [["Y", "4e", 0.2694, 0.1428, 0.53], ["Mn", "2a", 0, 0, 0], ["S", "4e", 0.0701, 0.6802, 0.6708], ["S", "4e", 0.3694, 0.5511, 0.2259]]}}, "ground_state": {"method": "r²SCAN", "program": "dft", "energy_above_hull_meV_per_atom": 37, "magnetic_order": "antiferromagnetic"}, "notes_on_the_results": {"notes": ["The shifts of the crystal's sites run from the reference to the crystal, and are measured from the mean of the S atoms. The largest shift in any direction is 0.54 Å, of S.", "The path has a gap at every point that was calculated.", "The search went on to far references, which take a large shear, or a shift of over 1.2 Å for some atom or 0.56 Å as a root mean square. Their paths' values are printed only for comparison, since a real crystal may well not switch by so long a route.", "A far one, in space group C2/c, lies 63.1 meV per atom above the crystal. Its unrelaxed path's barrier is 68.8 meV per atom, and it carries 54.1 μC/cm².", "A far one, in space group C2/m, lies 19.0 meV per atom above the crystal. Its unrelaxed path's barrier is 127 meV per atom, and it carries 54.1 μC/cm².", "The remaining notes are on the crystal's structure and ground state.", "Another structure of this formula, one built by analogy with a form of Lu₂MnS₄, in space group Fd-3m, lies 16 meV per atom below the crystal.", "Without a U, the gap in r²SCAN of a compound with moments on an open d shell can be several times too narrow."]}, "run_times": {"this_property": ["r²SCAN relaxation, 3 runs (28 atoms, spin-polarised): from 24 s (15 k-points, 6 steps) to 54 s (18 k-points, 12 steps) on 16 vCPUs (Intel Xeon), summing to 2.0 min.", "r²SCAN single point, 3 runs (28 atoms, spin-polarised): from 18 s (60 k-points) to 52 s (80 k-points) on 16 vCPUs, summing to 1.8 min.", "r²SCAN single point with band energies, 9 runs (28 atoms, spin-polarised): from 29 s (80 k-points, bands at 53 k-points) to 2.9 min (80 k-points, bands at 94 k-points) on 16 vCPUs, summing to 13 min.", "r²SCAN single point with Berry-phase polarisation, 28 runs (28 atoms, 4×4×4 k-mesh, spin-polarised): 26 to 88 s each on 16 vCPUs, summing to 29 min.", "The learned potential PET-OMat, screening of polarisation-switching paths (28 atoms, 6 paths): 52 s on 4 vCPUs (AMD EPYC).", "Together these used 12 vCPU-hours."]}}